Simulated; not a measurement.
{"formula": "Sr2Ac2S5", "space_group": "Cmce", "property": "Bader charges", "method": {"name": "r²SCAN+rVV10, with Bader's analysis of the density", "program": "our DFT code", "known_error": "In our tests on over 100 crystals, our DFT code's and VASP's mean charges of an element differed by 0.01 e in the median, and by about 0.3 e at most, in perchlorates, where our DFT code's match a calculation with all the electrons."}, "notes": ["A Bader charge is not an oxidation state: in a salt it's usually smaller, and in an alloy it also counts how the atoms share the space.", "Our own script averages the atoms' charges, and gives any maximum of the density on a bond between two like atoms of a non-metal or metalloid to those atoms.", "The values leave out spin–orbit coupling.", "The remaining notes are on the crystal's structure and ground state.", "The gap in r²SCAN+rVV10 is typically 20 to 30% too narrow, by our tests."], "values": {"mean_charges_e": {"Sr": 1.54, "Ac": 2.02, "S": -1.43}, "mean_basin_volumes_Å3": {"Sr": 19.5, "Ac": 23.1, "S": 31.0}}, "structure": {"cell": {"a": 14.649, "b": 8.069, "c": 8.128}, "sites": [["Sr", "8d", 0.2011, 0, 0], ["Ac", "8f", 0, 0.1581, 0.3408], ["S", "4a", 0, 0, 0], ["S", "16g", 0.1351, 0.1552, 0.6509]], "relaxed_in": "r²SCAN+rVV10", "starting_structure": "a calculated one from the Alexandria database"}, "ground_state": {"method": "r²SCAN+rVV10", "program": "our DFT code", "energy_above_hull_meV_per_atom": 49, "magnetic_order": "none"}, "run_times": {"this_property": ["Our DFT code, r²SCAN+rVV10 single point with Bader charges (18 atoms, 90 k-points): 21 s on 16 vCPUs (Intel Xeon)."]}}